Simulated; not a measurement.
{"property": "migration barrier of a dopant or an impurity", "host": "LaAlO3", "host_structure": "rhombohedral", "guest": "Au", "defect": "interstitial Au", "charge": 3, "unpaired_electrons": 0, "choice_of_charge": "A rough first look in r²SCAN tried the charges +3, +1 and −1. This one was taken as the lowest of those over part of the gap. It needn't be the stable one at a given Fermi level.", "definition": "The highest point of the lowest path that was found on which the guest can travel without end in at least one direction, counted from the defect's lowest form (a form is a relaxed local minimum), at a fixed charge and spin. As for diffusion in equilibrium, the path needn't pass through that form, though a guest that starts there has to get out of it first. The guest may take a host atom's site while that atom stays beside it (within 3.3 Å for the lowest form, unless the path has a lower one, and about 4.7 Å on the way, or 0.3 Å more in the larger cell). It leaves out the energy to form the defect, and any trapping at others.", "method": "Plane-wave PAW DFT in our DFT code, on the host's r²SCAN lattice, with the supercell fixed and all atoms free. Forms were relaxed from many starts and joined by climbing-image elastic bands, in r²SCAN at 420 eV, in 80 sites with one mean-value k-point. The search then went on from its low forms and hops in 270 sites with the Γ point. In all it took 146 relaxations and 117 bands in r²SCAN. r²SCAN's barrier is from single points on the deciding structures, at 520 eV with one mean-value k-point. HSE06's adds to each of those the change from r²SCAN to HSE06 in the 80-site cell, where both relaxed the forms and the bands. HSE06 had no search of its own. The barrier has no spin polarisation. Single points at 420 eV, with the searches' k-points, then tested the lowest form and the highest saddle against r²SCAN's triplet and, if that lay under 2.5 eV above, against a start with opposite spins. Warnings about magnetism can come from those. A charged cell has a uniform background, and no correction, which would nearly cancel in a barrier. There is no zero-point, thermal, spin–orbit or added dispersion term.", "known_errors": "Against measured barriers of interstitials, r²SCAN missed 13 in covalent semiconductors, mostly silicon, by 0.11 eV on average (at worst 0.75 too low); 5 of H, Li and He in TiO₂, SnO₂ and In₂O₃ by 0.42 eV on average (at worst 1.15 too low); and 10 loosely measured ones, most in nitrides, by 0.43 eV on average (at worst 1.15 too low). HSE06 did about as well. None was of a halogen or in HfO₂, ZrO₂ or Al₂O₃, and a measured barrier can include trapping or be along a harder direction. The search can miss a lower form or path. A second one, with other random starts and twice the effort, moved 3 of 97 barriers by over 0.1 eV. VASP, on the same structures, came within 0.02 eV of 18 r²SCAN barriers of closed-shell defects in hosts with a gap, on average, and 0.11 at worst.", "migration_barrier_eV": {"r2SCAN": 3.0, "HSE06": 3.05}, "r2SCAN_barrier_is_for_travel": "in all three dimensions, to within about 0.05 eV", "directions": {"about": "These are r²SCAN's as relaxed, and those by extent count from form A. Directions and planes are in the conventional cell, and stand for their equivalents, which together may span more dimensions than one path does. All but the lowest had a lighter search, and so are upper bounds.", "r2SCAN_barriers_by_extent_of_travel_eV": {"within the (0 0 1) plane": 2.99, "in all three dimensions": 3.01}}, "path": {"about": "Structures and energies here are r²SCAN's as relaxed, before the final single points, and energies count from form A. A letter stands for all of a form's copies by symmetry, and a hop may be taken either way. Up to five of the lowest forms are listed, with those on the path. Other atoms than those named may lie well off their sites.", "forms": {"A": {"r2SCAN_energy_eV": 0.0, "is": "Au between the sites. Nearest to the guest are 4 O at 1.97 Å."}, "B": {"r2SCAN_energy_eV": 2.31, "is": "Au between the sites. Nearest to the guest are 4 O at 1.90 to 2.07 Å and 1 Al at 2.34 Å."}, "C": {"r2SCAN_energy_eV": 2.34, "is": "Au between the sites. Nearest to the guest are 4 O at 1.90 to 2.07 Å and 1 Al at 2.34 Å."}, "D": {"r2SCAN_energy_eV": 2.36, "is": "Au between the sites. Nearest to the guest are 4 O at 1.90 to 2.07 Å and 1 Al at 2.34 Å."}, "E": {"r2SCAN_energy_eV": 2.36, "is": "Au 0.9 Å from a site of O, with a displaced O atom 1.9 Å from it. Nearest to the guest are 4 O at 1.90 to 2.07 Å and 1 Al at 2.34 Å."}, "F": {"r2SCAN_energy_eV": 2.71, "is": "Au 0.7 Å from a site of O, with a displaced O atom 2.1 Å from it. Nearest to the guest are 2 O at 2.11 to 2.13 Å, 2 Al at 2.31 to 2.45 Å and 1 O at 2.48 Å."}, "G": {"r2SCAN_energy_eV": 2.82, "is": "Au between the sites, with a displaced O atom 2.4 Å from it. Nearest to the guest are 2 O at 2.02 to 2.12 Å and 2 O at 2.36 to 2.42 Å."}}, "hops": [{"hop": 1, "between": ["A", "G"], "largest_moves": "O by 1.6 Å and Au by 0.4 Å", "r2SCAN_energies_along_it_eV": [0.0, 0.13, 1.46, 2.96, 2.82]}, {"hop": 2, "between": ["G", "F"], "largest_moves": "Au by 1.5 Å", "r2SCAN_energies_along_it_eV": [2.82, 2.85, 2.99, 2.7, 2.71], "is_the_highest": true}, {"hop": 3, "between": ["F", "A"], "largest_moves": "O by 1.5 Å and Au by 1.3 Å", "r2SCAN_energies_along_it_eV": [2.71, 2.7, 2.68, 2.73, 1.64, 0.0]}], "a_sequence_of_hops_that_repeats": [1, 2, 3, 3, 2, 1], "at_the_highest_saddle": "Nearest to the guest are 1 O at 2.12 Å, 2 Al at 2.31 to 2.47 Å, 2 O at 2.34 to 2.35 Å, 2 O at 2.56 to 2.64 Å and 1 La at 2.60 Å."}, "r2SCAN_as_relaxed_by_sites_in_the_supercell_eV": {"80": 3.19, "270": 2.99, "80, for the larger cell's form and saddle": 3.15}, "structures": {"about": "The cells are the host's r²SCAN ones. The atoms are those within 4.5 Å of the guest, in Å from it, as r²SCAN relaxed them. The saddle needn't lie beside the lowest form.", "space_group": "R-3c (167)", "conventional_cell_ang": [[5.368, 0.0, 0.0], [-2.684, 4.649, 0.0], [0.0, 0.0, 13.11]], "supercell_ang": [[-8.052, -4.649, 13.11], [-8.052, 4.649, -13.11], [0.0, -9.297, -13.11]], "lowest_form": ["Au 0.00 0.00 0.00", "O -0.08 -1.56 -1.19", "O 0.08 1.56 1.19", "O 1.47 0.76 -1.06", "O -1.47 -0.76 1.06", "La -1.84 1.10 -1.50", "La 1.84 -1.10 1.50", "Al 1.40 -0.81 -2.29", "Al -1.40 0.81 2.29", "Al -1.40 -2.44 0.00", "Al 1.40 2.44 0.00", "O 0.11 -2.94 1.11", "O -0.11 2.94 -1.11", "O 0.05 0.17 -3.26", "O -0.05 -0.17 3.26", "O 2.60 -1.70 -1.06", "O -2.60 1.70 1.06", "O -2.77 -1.67 -1.10", "O 2.77 1.67 1.10", "O 1.23 -2.28 -3.35", "O -1.23 2.28 3.35", "O 2.77 -0.05 -3.21", "O -2.77 0.05 3.21", "O -1.24 -3.93 -1.03", "O 1.24 3.93 1.03", "O -2.59 -3.16 1.17", "O 2.59 3.16 -1.17", "O -2.69 -0.06 -3.32", "La 1.34 2.35 -3.31", "La -1.34 -2.35 3.31", "O 2.69 0.06 3.32", "La 1.37 -3.91 -1.09", "O -4.08 0.75 -1.06", "La -1.37 3.91 1.09", "O 4.08 -0.75 1.06", "La -1.38 -2.33 -3.34", "La 1.38 2.34 3.34", "La -4.10 -0.76 1.09", "La 4.10 0.77 -1.09", "O -1.50 2.42 -3.41", "O 1.50 -2.42 3.41", "O 2.84 -3.20 1.20", "O -2.84 3.20 -1.20"], "highest_saddle": ["Au 0.00 0.00 0.00", "O 1.96 0.32 0.76", "Al -1.27 -0.35 1.90", "O -1.26 -1.87 0.65", "O -2.24 0.56 0.48", "Al 1.73 1.54 -0.86", "O 1.83 -0.11 -1.79", "La -1.35 -0.32 -2.20", "O 0.21 1.96 -1.75", "La 1.80 -2.16 0.53", "O 0.22 -2.36 -1.63", "O 0.20 -1.13 2.68", "O -0.89 1.28 2.63", "La -1.12 2.94 0.48", "O 1.47 2.79 0.46", "O 3.32 0.62 0.34", "Al -1.06 -3.34 -0.63", "La 1.63 1.37 2.88", "Al 1.61 -1.79 -2.79", "O -2.46 2.15 -1.72", "O -2.60 -0.86 2.83", "O -2.46 -2.62 -1.74", "Al -3.76 1.29 -0.65", "O 0.31 -0.93 -3.94", "O -3.70 -0.24 -1.80", "O 2.97 -0.94 2.72", "O 0.33 -4.11 0.47", "Al -1.08 2.85 -2.83", "O 2.96 2.36 -1.74", "La -3.80 -1.85 0.46", "O 2.91 -2.68 -1.69", "O -1.26 1.28 -3.98", "Al 1.63 -1.81 3.76"]}, "warnings_in_any_run_including_those_set_aside": {"cutoff_below_recommended": "The cutoff of 420 eV is below the recommended 500 eV.", "changed_spin": "The magnetic moment of an atom or the cell changed by 0.2 Bohr magnetons between two SCF runs.", "changed_orbitals": "An atom's p, d or f electrons moved to other orbitals or atoms between two SCF runs.", "neb_electronic_states": "The barrier may be based on energies from two different electronic states.", "neb_end_point": "The last end point is at least 0.153 eV higher than another geometry on the same side of the energy maximum, so the barrier from this end point is underestimated.", "lost_moment": "An atom or the cell lost its initial magnetic moment."}, "run_times": ["a first look at one charge, with several r²SCAN relaxations side by side, in our DFT code (81 atoms): 424 s on 16 vCPUs (AMD EPYC).", "a stretch of the search, which is many r²SCAN relaxations and elastic bands, in our DFT code, 4 runs (81 to 271 atoms): 2,216 to 6,563 s each on 16 vCPUs (AMD EPYC).", "r²SCAN single point, in our DFT code, 2 runs (81 atoms): 17 to 20 s each on 16 vCPUs (AMD EPYC).", "r²SCAN single point, at the higher cutoff and on the finer mesh, in our DFT code, 6 runs (271 atoms): 114 to 134 s each on 16 vCPUs (AMD EPYC).", "relaxations in r²SCAN and then in HSE06, in our DFT code (81 atoms): 81 s on 16 vCPUs (AMD EPYC).", "elastic bands in r²SCAN and then in HSE06, with their ends' relaxations, in our DFT code, 5 runs (81 atoms): 375 to 1,238 s each on 16 vCPUs (AMD EPYC).", "HSE06 single point, in our DFT code (81 atoms): 61 s on 16 vCPUs (AMD EPYC).", "r²SCAN single points that test a closed shell against spin-polarised states, in our DFT code (271 atoms): 423 s on 16 vCPUs (AMD EPYC).", "r²SCAN and HSE06 single points that test a closed shell against spin-polarised states, in our DFT code, 2 runs (81 atoms): 191 to 222 s each on 16 vCPUs (AMD EPYC)."]}